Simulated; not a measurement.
{"formula": "Ca2RuIr3Si4", "space_group": "P-4m2", "property": "Mössbauer parameters", "of": {"nucleus": "99Ru"}, "method": {"name": "r²SCAN", "program": "dft", "known_error": "In our tests its isomer shifts missed 11 measured ones by 0.06 mm/s on average, of a range of 1.9."}, "notes": ["The parameters are for atoms at rest. Velocities are for the γ ray of 89.4 keV. The coupling is eQVzz, for the excited level's tabulated quadrupole moment Q of +231 mb (Stone, IAEA, INDC(NDS)-0833, 2021).", "The isomer shift is against Ru metal, from the density at the nucleus by a straight line that is fitted to the measured shifts of 11 sites. Four of those are complex ions, which we calculated in salts of our own choice. We haven't compared this nucleus's calculated couplings with measured ones.", "Spin–orbit coupling is left out, which can move the gradients at and beside Ir. In our tests it moved some heavy elements' by next to nothing, and Bi's in Bi₂Se₃ by over half."], "values": {"sites": {"Ru": {"isomer_shift_mm_per_s": -0.32, "quadrupole_coupling_mm_per_s": 0.66, "Vzz_1e21_V_per_m2": 8.58, "asymmetry": 0, "Vzz_axis": "along c"}}}, "structure": {"cell": {"a": 4.159, "c": 9.691}, "sites": [["Ca", "2g", 0, 0.5, 0.2463], ["Ru", "1a", 0, 0, 0], ["Ir", "1b", 0.5, 0.5, 0], ["Ir", "2g", 0, 0.5, 0.6268], ["Si", "1c", 0.5, 0.5, 0.5], ["Si", "1d", 0, 0, 0.5], ["Si", "2g", 0, 0.5, 0.879]], "relaxed_in": "r²SCAN", "starting_structure": "a calculated one from the Alexandria database"}, "ground_state": {"method": "r²SCAN", "program": "dft", "energy_above_hull_meV_per_atom": 56, "magnetic_order": "none"}, "notes_on_the_results": {"notes": ["By Löwdin's projections, Ru's d orbitals hold 7.61 electrons, and dxy + dx²−y² − (dxz + dyz)/2 − dz² is −0.32, with z along the axis of Vzz. These counts move charge from anions to cations, so they compare only between sites with like neighbours, and to about 0.03 electron. A positive imbalance makes Vzz more positive, but uneven p orbitals, which aren't counted, often outweigh it."]}, "run_times": {"this_property": ["r²SCAN single point with electric field gradients (10 atoms, 2,352 k-points): 18 s on 16 vCPUs (AMD EPYC).", "r²SCAN single point with electric field gradients (10 atoms, 1,152 k-points): 39 s on 4 vCPUs (AMD EPYC).", "r²SCAN single point (10 atoms, 576 k-points): 42 s on 4 vCPUs (Intel Xeon).", "Together these used 10 vCPU-minutes."]}}